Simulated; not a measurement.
{"formula": "Bi3SbTe6", "space_group": "R-3m", "property": "Seebeck coefficient against doping and temperature", "of": {"carriers": "holes"}, "method": {"name": "Boltzmann equation at a constant relaxation time, on r²SCAN's bands with spin–orbit coupling and without rVV10", "program": "The DFT code and BoltzTraP2 26.3.1", "known_error": "In our tests on six undoped semimetals at 300 K, it had the wrong sign in four, and missed the measured coefficients by 9 to 177 μV/K. In later tests with the DFT code on ScAs and WSi₂, whose bands overlap by over 1 eV, it had the right signs, and missed their small coefficients by up to 7 μV/K. In our tests on 18 doped crystals with gaps under 1 eV in r²SCAN, it missed 76 measured coefficients by 24 μV/K in the median, and nine in ten by under 100. Our checks add no k-points between the lines that a note describes, so a value can occasionally be off by several times what they show, above all where many bands cross near an edge, as in a supercell."}, "notes": ["Each mass is that of one parabolic band with as many holes and the same conductivity or Seebeck coefficient. Those are of the holes alone, and count the undoped crystal's own among them.", "The values without an axis are for grains of all orientations side by side.", "While one sign of carrier conducts, the coefficient depends on how the relaxation time changes with energy, and not on its length. The second set of values has scattering in proportion to the density of states, which in doped crystals missed measurements by more, nearly always falling short, and sometimes had the wrong sign.", "The highest power factor is sought among the dopings of 10¹⁷ to 10²¹ per cm³ that give the coefficient the carriers' own sign, and leave the Fermi level within 0.5 eV of the gap.", "Doping only moves the Fermi level in the static crystal's bands, which is crude at 10²¹ per cm³. Phonon drag and polarons are left out, and whether the crystal can be so doped or so heated isn't calculated.", "The remaining notes are on the crystal's structure and ground state.", "The ground state's band edges weren't searched for again with spin–orbit coupling, so its gap with that may be too wide. The ground state's two gaps alone don't show whether spin–orbit coupling has inverted the bands.", "Without spin–orbit coupling, the gap in r²SCAN+rVV10 of a compound of Pb, Bi or Po can be far wider than the real one, as it is in PbTe and Bi₂Te₃.", "With spin–orbit coupling a gap in r²SCAN+rVV10 is usually too narrow, unless the bands are inverted, so it needn't be nearer the real one than the gap without."], "caution": "Some of these results are doubtful; see the notes after them.", "structure": {"cell": {"a": 8.737, "c": 31.327}, "sites": [["Bi", "18h", 0.1659, 0.8341, 0.7316], ["Sb", "6c", 0, 0, 0.3972], ["Te", "3a", 0, 0, 0], ["Te", "6c", 0, 0, 0.2126], ["Te", "9e", 0.5, 0, 0], ["Te", "18h", 0.162, 0.838, 0.5481]], "relaxed_in": "r²SCAN+rVV10", "starting_structure": "an ordered model of a disordered alloy, made by putting other elements into a structure from the Materials Project or the Crystallography Open Database and relaxing it with the learned potential PET-OMat"}, "values": {"net_doping_per_cm3": [1e+18, 1e+19, 1e+20, 1e+21], "seebeck_coefficient_microvolt_per_K": {"300 K": [148, 251, 116, 35], "600 K": [36, 92, 175, 66], "900 K": [14, 31, 143, 97]}, "seebeck_coefficient_with_scattering_by_density_of_states_microvolt_per_K": {"300 K": [20, 144, 46, -24], "600 K": [-90, -59, 69, -8], "900 K": [-93, -89, -24, 8]}, "seebeck_coefficient_by_axis_microvolt_per_K": {"a": {"300 K": [124, 247, 114, 32], "600 K": [13, 68, 169, 60], "900 K": [-7, 9, 126, 90]}, "c": {"300 K": [297, 268, 123, 48], "600 K": [211, 237, 200, 84], "900 K": [163, 178, 222, 119]}}, "conductivity_over_relaxation_time_1e18_per_ohm_m_s": {"300 K": [0.59, 1.7, 12, 54], "600 K": [3.4, 3.6, 9.7, 50], "900 K": [7.5, 7.5, 9.9, 44]}, "conductivity_over_relaxation_time_by_axis_1e18_per_ohm_m_s": {"a": {"300 K": [0.76, 2.1, 15, 62], "600 K": [4.6, 4.7, 12, 57], "900 K": [9.8, 9.8, 12, 50]}, "c": {"300 K": [0.25, 0.89, 6.7, 37], "600 K": [1.2, 1.5, 5.5, 34], "900 K": [2.8, 2.9, 5.3, 31]}}, "undoped_seebeck_coefficient_microvolt_per_K": {"300 K": 76, "600 K": 30, "900 K": 12}, "undoped_seebeck_coefficient_with_scattering_by_density_of_states_microvolt_per_K": {"300 K": -35, "600 K": -93, "900 K": -93}, "undoped_seebeck_coefficient_by_axis_microvolt_per_K": {"a": {"300 K": 48, "600 K": 6, "900 K": -9}, "c": {"300 K": 267, "600 K": 207, "900 K": 161}}, "undoped_conductivity_over_relaxation_time_1e18_per_ohm_m_s": {"300 K": 0.55, "600 K": 3.4, "900 K": 7.5}, "undoped_conductivity_over_relaxation_time_by_axis_1e18_per_ohm_m_s": {"a": {"300 K": 0.72, "600 K": 4.6, "900 K": 9.9}, "c": {"300 K": 0.2, "600 K": 1.2, "900 K": 2.7}}, "undoped_carriers_of_each_sign_per_cm3": {"300 K": 1.8e+18, "600 K": 1.6e+19, "900 K": 4.3e+19}, "fermi_level_below_the_valence_band_top_eV": {"300 K": [-0.05, -0.01, 0.08, 0.26], "600 K": [-0.07, -0.06, 0.04, 0.24], "900 K": [-0.1, -0.09, -0.02, 0.21]}, "conductivity_mass_in_electron_masses": {"300 K": [0.17, 0.18, 0.23, 0.52], "600 K": [0.27, 0.27, 0.31, 0.57], "900 K": [0.38, 0.39, 0.41, 0.64]}, "seebeck_mass_in_electron_masses": {"300 K": [0.78, 0.81, 0.93, 1.2], "600 K": [0.94, 0.95, 0.97, 1.1], "900 K": [1.0, 1.0, 1.1, 1.2]}, "highest_power_factor_over_relaxation_time_1e10_W_per_m_K2_s": {"300 K": 17, "600 K": 33, "900 K": 46}, "doping_at_that_power_factor_per_cm3": {"300 K": 6e+19, "600 K": 2e+20, "900 K": 5e+20}, "seebeck_coefficient_at_that_power_factor_microvolt_per_K": {"300 K": 145, "600 K": 143, "900 K": 131}, "gap_of_these_bands_eV": 0.09}, "ground_state": {"method": "r²SCAN+rVV10", "program": "dft", "energy_above_hull_meV_per_atom": 0, "magnetic_order": "none"}, "notes_on_the_results": {"notes": ["The undoped crystal's own electrons and holes change the coefficient by 10 μV/K or more up to 10¹⁹ per cm³ at 300 K, up to 10²⁰ at 600 K and up to 10²⁰ at 900 K, and the second set's often at heavier doping and lower temperature too. Those values hang on the gap, and on giving electrons and holes the same relaxation time. r²SCAN usually makes a gap too narrow. HSE06 gives these bands a gap of 0.12 eV.", "The bands have a gap of 0.09 eV, against a gap of 0.58 eV without spin–orbit coupling. A narrow gap or an overlap can change much with the method, and these results with it.", "Within 0.3 eV of their top, the valence bands have maxima at a point near k = (0.17, 0, 1.17) (6 valleys) and at the zone-boundary point k = (0, 0, 1.5) (one valley, 0.24 eV lower). Here k is in the reciprocal axes of the conventional cell. Valleys with a barrier of under 15 meV between them count as one. Where two bands cross, the interpolation can make the crossing look like a valley.", "The sums count the calculated bands' states within 1.2 eV of the band edges, with BoltzTraP2's limit on the Fermi function's argument (fd._FD_XMAX) set to 60. For the second set, our script finds the mean squared velocity at each energy in bins of 0.005 meV, on up to eight randomly shifted k-meshes.", "BoltzTraP2 interpolated the bands from 833 k-points that symmetry leaves distinct, and misses further points near the edges by about 1 meV. The crystal's lattice planes lie up to 10.4 Å apart, so each k-point near a band edge was put on a line of 12 across the zone, at right angles to those planes. As a check, the sums were repeated with lines of half as many, and with a Fourier series that is smoother from one line to the next, and on a coarser mesh of the interpolated bands, each time with other random shifts. That changes the given tables of Seebeck coefficients and conductivities by 2% or less, with a coefficient's size taken as at least 86 μV/K and at most 500.", "The undoped values hang on the gap, and the coefficient above all on the assumption that electrons and holes have the same relaxation time. At 300, 600 and 900 K the two sets disagree even in its sign, so the bands alone don't settle it."]}, "run_times": {"this_property": ["r²SCAN single point (20 atoms, 16 k-points): 9 s on 4 vCPUs (AMD EPYC).", "r²SCAN single point (20 atoms, 108 k-points): 12 s on 16 vCPUs (AMD EPYC).", "r²SCAN single point with band energies, 2 runs (20 atoms, 36 k-points): 12 s (bands at 14 k-points) and 15 s (bands at 39 k-points) on 16 vCPUs (AMD EPYC).", "r²SCAN+SOC single point with band energies, 9 runs (20 atoms, 36 k-points): from 45 s (bands at 16 k-points) to 6.9 min (bands at 115 k-points) on 16 vCPUs, summing to 34 min.", "BoltzTraP2, band interpolation and Boltzmann transport, 4 runs (20 atoms, 15 bands): from 22 s to 62 s (both of those: 833 irreducible k-points) on 4 vCPUs (Intel Xeon), summing to 2.9 min.", "BoltzTraP2, band interpolation and search for valleys (20 atoms, 15 bands, 265 irreducible k-points): 4 s on 4 vCPUs (AMD EPYC).", "Together these used 9.5 vCPU-hours."]}}